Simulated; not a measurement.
{"material": "amorphous SiO₂/largely crystalline HfO₂ with an oxide layer of 75% Be and 25% Li", "family": "dipole layers between amorphous silica and largely crystalline hafnia", "design": {"dopant": "Li", "codopant": "Be", "share": 75}, "added_cations_1e14_per_cm2": {"Be": 5.44, "Li": 1.81}, "method": "Learned potentials made this structure. NEP89 quenched the two films, and PET-MAD relaxed them, and then, with every mass set to 25 u, melted the middle of the stack at 5000 K, held it at 3200 K for 4.5 ps, cooled it to 1400 K in 9 ps and then to 100 K, and relaxed it. r²SCAN at 500 eV (PAW, Γ point, dipole correction) then relaxed it for up to 12 steps, towards 0.12 eV/Å. Atoms tagged 0 stayed where the potentials put them, and those tagged 2 moved as one body. The undoped stacks' and crystalline oxides' values were calculated beforehand in the DFT code, with the same PAW files. A threshold shift is the vacuum step of a blank, which is the same stack with a layer of HfO₂, less this stack's.", "check_against_measurements": "This method missed its check: for six elements, differences between mean shifts were 0.32 V off, where 0.25 was allowed and predicting no change gives 0.44. That supports a large change's direction, and not its size. The other quantities are unchecked. No measured shift was compared for Be. No measured shift was compared for Li.", "limits": "There is no silicon channel, gate metal or fixed charge, and the layer was put at the interface by hand. The potentials have no explicit long-range electrostatics. PET-MAD's energies favour large dipoles more than r²SCAN's do, so it probably exaggerates differences between layers. The slab's free faces can set its gap. The melt's height is fixed by an assumed volume for each oxide, which the added thickness mostly repeats.", "note": "This is one small glass. Its step scatters from glass to glass by 0.6 to 1.2 V, depending on the layer, so only the mean of many is a prediction. A state's shares are as the DFT code divides it among the atoms, and another division would give other shares.", "zero_of_the_shifts": "The blank only adds HfO₂ to HfO₂, which should shift nothing, yet its vacuum step lies 0.26 ± 0.05 V from that of the stack with no layer, for an unknown cause. So the zero of these shifts is unsure by about that much, and those from the blank were mostly more negative than the measured ones. This layer's mean shift is negative from the blank and positive from the stack with no layer, so the calculation doesn't show which way it moves a threshold.", "threshold_shift_of_all_cells_V": {"mean": -0.21, "standard_error": 0.079, "cells": 128, "mean_from_the_stack_with_no_layer": 0.055}, "r2SCAN": {"vacuum_step_hafnia_less_silica_eV": -2.943, "slab_gap_eV": 2.469, "highest_filled_state_shares": {"Si": 0.03, "O": 0.91, "Hf": 0.0, "Li": 0.05, "Be": 0.0}, "lowest_empty_state_shares": {"Si": 0.0, "O": 0.39, "Hf": 0.61, "Li": 0.0, "Be": 0.0}, "threshold_shift_V": 1.571, "largest_force_left_eV_per_angstrom": 0.15, "dopants": {"Be": {"effective_coordination_number": 3.41, "oxygen_bond_angstrom": 1.613, "share_of_its_oxygens_on_Si": 0.5, "share_of_its_oxygens_on_Hf": 0.67}, "Li": {"effective_coordination_number": 2.4, "oxygen_bond_angstrom": 2.014, "share_of_its_oxygens_on_Si": 1.0, "share_of_its_oxygens_on_Hf": 0.0}}, "Si_O_Si_bridges": 39, "oxygens_on_one_Si": 18, "O_O_bonds": 0}, "structure_from_the_learned_potentials": {"cell_angstrom": [10.5, 10.5, 28.0], "elements": "Si Si Si O Si O Si O O O O Si Si Si Si O O Si O Si Si O O Si O Si O O Si O O Si O Si O Si Si O Si Si Si O O O O O O O O Si O O O O Si O O O O O O O O O O O O O O O O O O Hf Hf O O O O O O O O O Hf O O O O O O O O Hf O O O Hf O Hf O O Hf O Hf Hf Hf O O O Hf O O Hf Hf O O Hf O O Hf Hf O O O Hf Hf O O Hf Hf O Hf O O O O Hf Hf O O Hf O O Li O O O Be Be Be O O Be Be Li Be O O", "tags": "101111000111011101011101101001101000010001110000010101001001000001010111211112112111222122212111221211221122222222112222112121111211212112121221111111111111111", "positions_angstrom": [[1.97, 7.972, 11.105], [4.583, 10.281, 6.409], [6.017, 6.905, 11.542], [3.038, 1.599, 15.284], [3.322, 0.017, 15.422], [8.33, 4.037, 10.351], [7.96, 3.932, 8.794], [3.571, 0.845, 5.651], [2.392, 4.998, 7.913], [1.403, 5.408, 13.968], [5.672, 6.787, 9.962], [4.886, 6.873, 14.329], [2.43, 1.911, 6.168], [4.04, 2.843, 15.149], [1.922, 3.962, 13.454], [2.726, 1.052, 10.106], [4.439, 0.126, 8.012], [1.813, 6.984, 14.108], [9.932, 1.533, 7.667], [8.468, 5.195, 11.491], [8.782, 0.923, 11.559], [8.605, 7.669, 14.171], [4.771, 2.489, 9.189], [2.944, 0.322, 11.557], [2.948, 9.233, 11.174], [3.667, 1.329, 8.813], [2.723, 6.783, 10.209], [2.744, 3.464, 5.739], [8.448, 7.494, 6.965], [5.825, 8.076, 15.014], [4.465, 0.738, 12.006], [3.612, 7.319, 6.696], [1.629, 7.537, 12.615], [7.721, 10.218, 6.227], [0.664, 5.128, 6.047], [2.115, 6.365, 8.744], [6.062, 6.389, 8.434], [7.464, 1.874, 11.821], [2.249, 4.91, 6.288], [8.604, 1.15, 8.521], [9.87, 1.815, 6.063], [1.786, 3.435, 11.955], [3.856, 9.853, 14.122], [9.145, 6.503, 10.773], [9.361, 3.34, 5.726], [0.924, 1.578, 5.598], [7.606, 2.42, 8.336], [9.434, 7.773, 8.243], [8.337, 8.736, 5.925], [10.083, 7.201, 9.631], [4.711, 6.505, 7.574], [1.749, 0.778, 12.493], [7.852, 10.403, 7.84], [9.855, 1.975, 12.192], [9.651, 4.77, 6.469], [9.295, 4.494, 8.042], [0.572, 6.058, 9.099], [6.132, 10.405, 5.882], [3.072, 6.178, 5.639], [6.989, 5.67, 11.914], [4.128, 8.732, 6.109], [7.008, 7.414, 7.659], [8.808, 6.131, 6.135], [6.715, 4.896, 8.424], [2.352, 7.602, 7.705], [10.068, 0.074, 17.033], [8.712, 0.802, 5.484], [0.543, 8.301, 10.352], [2.51, 1.845, 7.795], [9.023, 0.704, 9.985], [4.864, 6.78, 12.693], [9.034, 4.367, 12.77], [8.626, 1.649, 22.443], [3.026, 6.732, 18.47], [5.924, 1.612, 17.248], [0.851, 2.961, 14.186], [5.576, 2.272, 15.158], [8.596, 3.4, 20.488], [1.849, 1.66, 18.096], [8.087, 2.482, 14.267], [0.941, 8.635, 22.516], [1.943, 8.469, 18.331], [4.35, 6.959, 17.057], [9.337, 5.152, 18.789], [4.75, 5.137, 20.973], [8.629, 8.641, 22.452], [8.593, 10.388, 20.496], [6.397, 0.214, 13.848], [5.87, 3.39, 20.676], [3.38, 1.642, 22.455], [8.599, 6.899, 20.487], [4.458, 1.61, 18.73], [0.626, 6.894, 20.687], [2.919, 3.377, 18.432], [3.475, 3.79, 14.001], [9.878, 2.808, 16.785], [3.381, 8.632, 22.443], [7.34, 6.89, 22.069], [0.916, 7.706, 15.237], [10.006, 5.145, 20.974], [6.839, 3.599, 17.297], [4.042, 3.525, 16.681], [7.334, 3.395, 22.069], [3.347, 6.871, 20.495], [8.548, 7.022, 18.379], [3.09, 10.325, 18.33], [10.006, 8.64, 20.986], [3.34, 10.394, 20.498], [3.341, 3.382, 20.489], [3.379, 5.128, 22.449], [10.006, 1.643, 20.981], [0.939, 1.643, 22.511], [0.936, 5.143, 22.507], [7.337, 10.392, 22.077], [5.839, 8.534, 17.115], [7.278, 8.688, 18.587], [0.618, 3.393, 20.69], [2.091, 10.388, 22.086], [6.19, 8.638, 22.5], [0.619, 10.39, 20.703], [8.633, 3.296, 18.32], [5.548, 5.178, 16.938], [6.185, 5.141, 22.498], [9.306, 7.663, 16.666], [8.626, 5.149, 22.44], [9.578, 3.645, 14.891], [7.534, 9.031, 13.398], [3.32, 7.069, 14.665], [9.82, 1.645, 18.929], [2.089, 6.885, 22.08], [0.475, 8.78, 16.887], [6.85, 6.599, 17.386], [4.749, 1.642, 20.979], [9.831, 8.666, 18.864], [6.187, 1.648, 22.502], [7.349, 1.599, 18.644], [4.525, 8.842, 18.794], [4.757, 8.636, 20.976], [8.467, 10.368, 18.36], [5.865, 10.392, 20.692], [4.459, 10.422, 16.71], [2.09, 3.389, 22.078], [5.872, 6.887, 20.678], [1.941, 5.083, 18.227], [2.742, 3.147, 10.354], [2.121, 9.973, 16.359], [9.121, 5.341, 15.582], [8.832, 10.05, 12.368], [9.109, 6.841, 15.305], [4.948, 0.055, 13.272], [8.489, 2.819, 12.651], [5.421, 5.484, 15.017], [6.961, 10.409, 16.837], [0.896, 2.047, 12.495], [6.779, 1.663, 14.192], [5.7, 1.916, 10.81], [0.202, 1.541, 17.566], [4.486, 5.031, 18.825], [6.647, 8.352, 11.813]]}, "structure_after_r2SCAN": {"cell_angstrom": [10.5, 10.5, 28.0], "elements": "Si Si Si O Si O Si O O O O Si Si Si Si O O Si O Si Si O O Si O Si O O Si O O Si O Si O Si Si O Si Si Si O O O O O O O O Si O O O O Si O O O O O O O O O O O O O O O O O O Hf Hf O O O O O O O O O Hf O O O O O O O O Hf O O O Hf O Hf O O Hf O Hf Hf Hf O O O Hf O O Hf Hf O O Hf O O Hf Hf O O O Hf Hf O O Hf Hf O Hf O O O O Hf Hf O O Hf O O Li O O O Be Be Be O O Be Be Li Be O O", "tags": "101111000111011101011101101001101000010001110000010101001001000001010111211112112111222122212111221211221122222222112222112121111211212112121221111111111111111", "positions_angstrom": [[2.035, 7.984, 11.064], [4.583, 10.281, 6.409], [6.116, 6.929, 11.494], [3.306, 1.619, 15.038], [3.517, 0.034, 15.212], [8.327, 4.029, 10.365], [7.96, 3.932, 8.794], [3.571, 0.845, 5.651], [2.392, 4.998, 7.913], [1.506, 5.37, 13.905], [5.696, 6.794, 9.953], [5.013, 6.898, 14.223], [2.43, 1.911, 6.168], [4.306, 2.87, 14.911], [2.098, 3.959, 13.328], [2.757, 1.023, 10.106], [4.439, 0.126, 8.012], [1.938, 6.947, 14.036], [9.932, 1.533, 7.667], [8.524, 5.228, 11.46], [8.917, 0.94, 11.605], [8.78, 7.504, 13.942], [4.771, 2.489, 9.189], [3.068, 0.307, 11.535], [3.041, 9.218, 11.156], [3.667, 1.329, 8.813], [2.759, 6.773, 10.194], [2.744, 3.464, 5.739], [8.448, 7.494, 6.965], [6.008, 8.071, 14.874], [4.616, 0.729, 11.916], [3.612, 7.319, 6.696], [1.702, 7.535, 12.575], [7.721, 10.218, 6.227], [0.664, 5.128, 6.047], [2.115, 6.365, 8.744], [6.062, 6.389, 8.434], [7.604, 1.892, 12.074], [2.249, 4.91, 6.288], [8.604, 1.15, 8.521], [9.87, 1.815, 6.063], [1.972, 3.443, 11.829], [4.055, 9.786, 13.96], [9.15, 6.544, 10.733], [9.361, 3.34, 5.726], [0.924, 1.578, 5.598], [7.606, 2.42, 8.336], [9.434, 7.773, 8.243], [8.337, 8.736, 5.925], [10.112, 7.232, 9.613], [4.711, 6.505, 7.574], [1.918, 0.78, 12.525], [7.852, 10.403, 7.84], [10.034, 2.025, 12.056], [9.651, 4.77, 6.469], [9.295, 4.494, 8.042], [0.583, 6.063, 9.118], [6.132, 10.405, 5.882], [3.072, 6.178, 5.639], [7.049, 5.678, 11.92], [4.128, 8.732, 6.109], [7.008, 7.414, 7.659], [8.808, 6.131, 6.135], [6.715, 4.896, 8.424], [2.352, 7.602, 7.705], [10.26, 0.152, 16.834], [8.712, 0.802, 5.484], [0.598, 8.321, 10.332], [2.51, 1.845, 7.795], [8.914, 0.729, 10.023], [4.93, 6.853, 12.6], [9.212, 4.452, 12.719], [8.799, 1.671, 22.225], [3.191, 6.74, 18.246], [6.135, 1.644, 16.976], [1.047, 2.946, 14.065], [5.839, 2.334, 14.882], [8.769, 3.422, 20.27], [2.05, 1.669, 17.907], [8.431, 2.538, 14.265], [1.114, 8.657, 22.298], [2.15, 8.504, 18.126], [4.555, 6.977, 16.898], [9.581, 5.179, 18.63], [4.923, 5.159, 20.755], [8.802, 8.663, 22.234], [8.766, 10.41, 20.278], [6.598, 0.169, 13.748], [6.043, 3.413, 20.458], [3.553, 1.664, 22.237], [8.772, 6.921, 20.269], [4.674, 1.644, 18.514], [0.799, 6.916, 20.469], [3.133, 3.379, 18.204], [3.66, 3.859, 13.843], [10.165, 2.894, 16.645], [3.554, 8.654, 22.225], [7.513, 6.912, 21.851], [1.041, 7.62, 15.19], [10.179, 5.167, 20.756], [7.052, 3.642, 17.116], [4.294, 3.496, 16.478], [7.507, 3.417, 21.851], [3.52, 6.893, 20.277], [8.774, 7.022, 18.119], [3.288, 10.354, 18.113], [10.179, 8.662, 20.768], [3.513, 10.416, 20.28], [3.514, 3.404, 20.271], [3.552, 5.15, 22.231], [10.179, 1.665, 20.763], [1.112, 1.665, 22.293], [1.109, 5.165, 22.289], [7.51, 10.414, 21.859], [6.052, 8.54, 16.976], [7.495, 8.688, 18.437], [0.791, 3.415, 20.472], [2.264, 10.411, 21.868], [6.363, 8.66, 22.282], [0.792, 10.412, 20.485], [8.845, 3.339, 18.108], [5.75, 5.183, 16.764], [6.358, 5.164, 22.28], [9.357, 7.919, 16.435], [8.799, 5.171, 22.222], [9.843, 3.808, 14.805], [7.708, 8.955, 13.337], [3.443, 7.033, 14.593], [10.009, 1.672, 18.732], [2.262, 6.907, 21.862], [0.645, 8.862, 16.715], [7.032, 6.608, 17.243], [4.922, 1.664, 20.76], [10.061, 8.67, 18.652], [6.36, 1.67, 22.284], [7.56, 1.622, 18.376], [4.725, 8.881, 18.601], [4.93, 8.658, 20.758], [8.646, 10.382, 18.13], [6.038, 10.414, 20.474], [4.644, 10.459, 16.511], [2.263, 3.411, 21.859], [6.045, 6.909, 20.46], [2.151, 5.077, 17.958], [3.07, 3.292, 10.264], [2.301, 10.014, 16.145], [9.32, 5.44, 15.706], [9.023, 10.078, 12.412], [9.294, 6.895, 15.197], [5.168, 0.018, 13.15], [8.782, 2.895, 12.664], [5.591, 5.505, 14.861], [7.145, 10.392, 16.649], [1.082, 2.058, 12.41], [7.142, 1.663, 13.735], [5.745, 1.861, 10.705], [0.4, 1.59, 17.38], [4.663, 5.042, 18.625], [6.801, 8.362, 11.737]]}, "run_times": ["melt and quench of 2 cells with the learned potential PET-MAD, 64 runs (159 atoms): 2,230 to 5,603 s each on 4 vCPUs (AMD EPYC, Intel Xeon).", "r²SCAN relaxation, 128 runs (159 atoms): 107 to 1,411 s each on 16 vCPUs (AMD EPYC, Intel Xeon).", "HSE06 single point, 4 runs (159 atoms): 487 to 757 s each on 16 vCPUs (AMD EPYC, Intel Xeon)."]}